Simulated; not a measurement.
{"formula": "KGd2CuS4", "space_group": "Cmcm", "property": "infrared spectrum", "method": {"name": "r²SCAN, from the harmonic vibrations at Γ and the Born charges, with those charges from Berry phases, and with the electronic permittivity in PBEsol", "program": "dft", "known_error": "In our tests of r²SCAN on 200 measured infrared and Raman lines of 41 crystals, half of the frequencies were within 1.6% and nine in ten within 7%, soft ones worst, but no intensity was compared with a measurement; none of those tests was on a magnet."}, "notes": ["By symmetry, the optical modes are 7Ag + 5B1g + 2B2g + 7B3g, seen in Raman spectra alone; 8B1u + 8B2u + 5B3u, seen in infrared spectra alone; and 3Au, seen in neither.", "Only a few kinds of bond are examined in naming a mode's motion, so it may also stretch others.", "The lines are at their harmonic, transverse frequencies. Stability away from Γ wasn't calculated. Intensities are areas, averaged over directions and for a mole of the formula as it's written. A relative one has the largest as 100, and is null where symmetry forbids the line. Brackets give the direction of the field that is absorbed. Only the main shares of the kinetic energy are given.", "The remaining notes are on the crystal's structure and ground state.", "The gap in r²SCAN is typically 20 to 30% too narrow, by our tests.", "r²SCAN can choose the wrong magnetic order, or give one to a crystal that really has none."], "caution": "Some of these results are doubtful; see the notes after them.", "values": {"infrared_active_lines": 21, "strongest_line_cm-1": 188, "its_intensity_km_per_mol": 1043, "total_intensity_km_per_mol": 3041, "highest_polar_longitudinal_frequency_cm-1": 328, "lines": [{"frequency_cm-1": 36, "symmetry": "B1u (∥ c)", "relative_intensity": 0, "raman_active": false, "kinetic_energy": "Gd 66%, S 24%"}, {"frequency_cm-1": 48, "symmetry": "Au", "relative_intensity": null, "raman_active": false, "kinetic_energy": "Gd 83%, S 17%"}, {"frequency_cm-1": 63, "symmetry": "B1g", "relative_intensity": null, "raman_active": true, "kinetic_energy": "Cu 38%, Gd 34%, S 16%"}, {"frequency_cm-1": 80, "symmetry": "Ag", "relative_intensity": null, "raman_active": true, "kinetic_energy": "Cu 50%, K 22%, S 19%"}, {"frequency_cm-1": 80, "symmetry": "B2g", "relative_intensity": null, "raman_active": true, "kinetic_energy": "Gd 95%"}, {"frequency_cm-1": 81, "symmetry": "B3u (∥ a)", "relative_intensity": 0, "raman_active": false, "kinetic_energy": "Cu 64%, Gd 21%"}, {"frequency_cm-1": 84, "symmetry": "B3g", "relative_intensity": null, "raman_active": true, "kinetic_energy": "Gd 69%, K 26%"}, {"frequency_cm-1": 85, "symmetry": "B1g", "relative_intensity": null, "raman_active": true, "kinetic_energy": "Gd 56%, Cu 37%"}, {"frequency_cm-1": 87, "symmetry": "B2u (∥ b)", "relative_intensity": 1, "raman_active": false, "kinetic_energy": "Gd 43%, Cu 36%, S 18%"}, {"frequency_cm-1": 91, "symmetry": "B1u (∥ c)", "relative_intensity": 7, "raman_active": false, "kinetic_energy": "K 67%, Gd 17%"}, {"frequency_cm-1": 98, "symmetry": "B3g", "relative_intensity": null, "raman_active": true, "kinetic_energy": "K 69%, Gd 22%"}, {"frequency_cm-1": 100, "symmetry": "B2u (∥ b)", "relative_intensity": 0, "raman_active": false, "kinetic_energy": "S 46%, Gd 33%"}, {"frequency_cm-1": 111, "symmetry": "Ag", "relative_intensity": null, "raman_active": true, "kinetic_energy": "Gd 72%, Cu 17%"}, {"frequency_cm-1": 114, "symmetry": "B3u (∥ a)", "relative_intensity": 0, "raman_active": false, "kinetic_energy": "K 83%"}, {"frequency_cm-1": 114, "symmetry": "B1g", "relative_intensity": null, "raman_active": true, "kinetic_energy": "K 83%"}, {"frequency_cm-1": 121, "symmetry": "B3g", "relative_intensity": null, "raman_active": true, "kinetic_energy": "Cu 86%"}, {"frequency_cm-1": 125, "symmetry": "B1u (∥ c)", "relative_intensity": 1, "raman_active": false, "kinetic_energy": "S 69%, Cu 18%"}, {"frequency_cm-1": 126, "symmetry": "Ag", "relative_intensity": null, "raman_active": true, "kinetic_energy": "Gd 70%, Cu 16%"}, {"frequency_cm-1": 128, "symmetry": "B1u (∥ c)", "relative_intensity": 6, "raman_active": false, "kinetic_energy": "Cu 56%, Gd 28%"}, {"frequency_cm-1": 132, "symmetry": "B2u (∥ b)", "relative_intensity": 6, "raman_active": false, "kinetic_energy": "S 52%, Gd 33%"}, {"frequency_cm-1": 132, "symmetry": "B3g", "relative_intensity": null, "raman_active": true, "kinetic_energy": "Gd 82%"}, {"frequency_cm-1": 140, "symmetry": "B2u (∥ b)", "relative_intensity": 2, "raman_active": false, "kinetic_energy": "K 79%"}, {"frequency_cm-1": 152, "symmetry": "Ag", "relative_intensity": null, "raman_active": true, "kinetic_energy": "K 59%, Gd 34%"}, {"frequency_cm-1": 188, "symmetry": "Au", "relative_intensity": null, "raman_active": false, "kinetic_energy": "S 84%, Gd 16%"}, {"frequency_cm-1": 188, "symmetry": "B3u (∥ a)", "relative_intensity": 100, "raman_active": false, "kinetic_energy": "S 80%, Gd 16%"}, {"frequency_cm-1": 213, "symmetry": "B1u (∥ c)", "relative_intensity": 30, "raman_active": false, "kinetic_energy": "S 79%, Gd 21%"}, {"frequency_cm-1": 215, "symmetry": "B1g", "relative_intensity": null, "raman_active": true, "kinetic_energy": "S 88%"}, {"frequency_cm-1": 218, "symmetry": "B2g", "relative_intensity": null, "raman_active": true, "kinetic_energy": "S 95%"}, {"frequency_cm-1": 219, "symmetry": "B2u (∥ b)", "relative_intensity": 67, "raman_active": false, "kinetic_energy": "S 76%"}, {"frequency_cm-1": 220, "symmetry": "B3u (∥ a)", "relative_intensity": 3, "raman_active": false, "kinetic_energy": "S 96%"}, {"frequency_cm-1": 220, "symmetry": "Au", "relative_intensity": null, "raman_active": false, "kinetic_energy": "S 99%"}, {"frequency_cm-1": 237, "symmetry": "B3g", "relative_intensity": null, "raman_active": true, "kinetic_energy": "S 85%"}, {"frequency_cm-1": 238, "symmetry": "Ag", "relative_intensity": null, "raman_active": true, "kinetic_energy": "S 79%", "motion": "stretches Cu–S"}, {"frequency_cm-1": 241, "symmetry": "B3u (∥ a)", "relative_intensity": 0, "raman_active": false, "kinetic_energy": "S 89%", "motion": "stretches Cu–S"}, {"frequency_cm-1": 241, "symmetry": "B1u (∥ c)", "relative_intensity": 51, "raman_active": false, "kinetic_energy": "S 84%", "motion": "stretches Cu–S"}, {"frequency_cm-1": 243, "symmetry": "B1g", "relative_intensity": null, "raman_active": true, "kinetic_energy": "S 90%", "motion": "stretches Cu–S"}, {"frequency_cm-1": 252, "symmetry": "B2u (∥ b)", "relative_intensity": 4, "raman_active": false, "kinetic_energy": "S 85%"}, {"frequency_cm-1": 253, "symmetry": "Ag", "relative_intensity": null, "raman_active": true, "kinetic_energy": "S 91%"}, {"frequency_cm-1": 253, "symmetry": "B1u (∥ c)", "relative_intensity": 8, "raman_active": false, "kinetic_energy": "S 99%"}, {"frequency_cm-1": 268, "symmetry": "B2u (∥ b)", "relative_intensity": 1, "raman_active": false, "kinetic_energy": "S 98%"}, {"frequency_cm-1": 293, "symmetry": "B3g", "relative_intensity": null, "raman_active": true, "kinetic_energy": "S 93%", "motion": "stretches Cu–S"}, {"frequency_cm-1": 307, "symmetry": "B3g", "relative_intensity": null, "raman_active": true, "kinetic_energy": "S 93%"}, {"frequency_cm-1": 308, "symmetry": "Ag", "relative_intensity": null, "raman_active": true, "kinetic_energy": "S 98%", "motion": "stretches Cu–S"}, {"frequency_cm-1": 322, "symmetry": "B1u (∥ c)", "relative_intensity": 0, "raman_active": false, "kinetic_energy": "S 98%"}, {"frequency_cm-1": 326, "symmetry": "B2u (∥ b)", "relative_intensity": 0, "raman_active": false, "kinetic_energy": "S 94%", "motion": "stretches Cu–S"}]}, "structure": {"cell": {"a": 3.986, "b": 13.591, "c": 13.768}, "sites": [["K", "4c", 0, 0.1078, 0.25], ["Gd", "8f", 0, 0.3655, 0.0623], ["Cu", "4c", 0, 0.8366, 0.25], ["S", "4a", 0, 0, 0], ["S", "4c", 0, 0.4293, 0.25], ["S", "8f", 0, 0.263, 0.6127]], "relaxed_in": "r²SCAN", "starting_structure": "a calculated one from the Materials Project"}, "ground_state": {"method": "r²SCAN", "program": "dft", "energy_above_hull_meV_per_atom": 0, "magnetic_order": "antiferromagnetic"}, "notes_on_the_results": {"notes": ["HSE06 gave no electronic permittivity. The response to a field didn't converge with the k-points of our usual mesh, and no finer one was run. So PBEsol stood in for HSE06. In our tests PBEsol+U's value was 8 to 34% above HSE06's in seven magnets, and 81% in one with a narrow gap, so it doesn't compare well with another crystal's in HSE06.", "The Born charges, as means over directions and each element's atoms, are 1.25 for K, 3.99 for Gd, 0.34 for Cu and −2.39 for S. A line's dipole needn't follow from the mean Born charges, since their principal values run from −3.59 to −1.25 for S."]}, "run_times": {"this_property": ["r²SCAN finite-difference Γ-point phonons with their ground state (16 atoms, 80 k-points, spin-polarised): 9.7 min on 16 vCPUs (AMD EPYC).", "r²SCAN single point with Berry-phase polarisation, 20 runs (16 atoms, 300 k-points, spin-polarised): 49 s to 2.1 min each on 16 vCPUs (AMD EPYC), summing to 27 min.", "HSE06 single point (16 atoms, 24 k-points, spin-polarised): 61 s on 16 vCPUs (AMD EPYC).", "HSE06 DFPT permittivity and Born charges with their ground state (16 atoms, 24 k-points, spin-polarised): 36 min on 32 vCPUs (AMD EPYC).", "PBEsol single point, 2 runs (16 atoms, spin-polarised): 23 s (24 k-points) and 26 s (96 k-points) on 4 vCPUs (AMD EPYC).", "PBEsol single point with band energies, 3 runs (16 atoms, 96 k-points, spin-polarised): from 21 s (bands at 19 k-points) to 39 s (bands at 82 k-points) on 16 vCPUs (AMD EPYC), summing to 83 s.", "PBEsol DFPT permittivity and Born charges with their ground state (16 atoms, 80 k-points, further k-points of its own for the field's response, spin-polarised): 2.4 min on 16 vCPUs (AMD EPYC).", "Together these used 30 vCPU-hours."]}}